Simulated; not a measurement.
{"formula": "MnVP2O7", "space_group": "C2", "property": "refractive index and optical absorption", "method": {"name": "r²SCAN+U by independent particles, moved to HSE06's gap, without excitons, local fields, phonons or spin–orbit coupling", "program": "dft", "known_error": "We have no test on magnets, and in our tests on 54 other crystals with direct gaps over 1.2 eV, it missed the refractive index measured below the gap by 3% on average."}, "notes": ["In a magnet one shift for all transitions is crude, and those within an ion's own shell, which colour many such crystals, are missing.", "The onsets share the error of HSE06's gap. In our tests on 44 magnetic insulators of 3d metals, HSE06 missed the measured gap, mostly an edge of absorption, by 0.7 eV on average, and was usually too wide.", "The remaining notes are on the crystal's structure and ground state.", "In our tests on oxides, the gap in r²SCAN with a U missed measured ones by 0.5 eV on average, and was about as often too wide as too narrow.", "r²SCAN+U can choose the wrong magnetic order, or give one to a crystal that really has none."], "caution": "The crystal's structure or ground state is in some doubt; see the notes after the results.", "structure": {"cell": {"a": 6.604, "b": 8.52, "c": 4.541, "beta": 102.13}, "sites": [["Mn", "2a", 0, 0, 0], ["V", "2a", 0, 0.6241, 0], ["P", "4c", 0.2158, 0.3021, 0.4094], ["O", "2b", 0, 0.2725, 0.5], ["O", "4c", 0.1293, 0.8094, 0.2908], ["O", "4c", 0.2122, 0.4533, 0.2332], ["O", "4c", 0.2392, 0.1567, 0.2213]], "relaxed_in": "r²SCAN+U (U = 1.7 eV on Mn and 1 eV on V)", "starting_structure": "a calculated one from the Open Quantum Materials Database"}, "values": {"refractive_index_at_long_wavelengths": 1.72, "electronic_permittivity": 2.97, "refractive_index_at_589_nm": 1.74, "refractive_index_at_589_nm_by_polarisation": {"at 22° from c": 1.72, "at 34° from a": 1.74, "along b": 1.76}, "birefringence_at_long_wavelengths": 0.031, "birefringence_at_589_nm": 0.035, "abbe_number": 51, "onset_of_direct_absorption_at_1_per_μm_eV": 4.13, "onset_above_band_gap_eV": 0.58, "onset_of_direct_absorption_at_10_per_μm_eV": 4.48, "direct_absorption_at_589_nm_per_μm": 0, "efficiency_of_an_ideal_solar_cell_0.5_μm_thick_by_direct_absorption_percent": 0.0}, "ground_state": {"method": "r²SCAN+U", "program": "dft", "energy_above_hull_meV_per_atom": 8, "magnetic_order": "ferrimagnetic", "kind_of_order_is_decided_in_this_method": false}, "notes_on_the_results": {"notes": ["Every transition is moved up by 0.93 eV, which makes the least direct gap 3.61 eV, as in HSE06. The band gap in HSE06 is 3.55 eV, and without a phonon or the flip of a spin nothing is absorbed between the two.", "The transition across r²SCAN+U's least direct gap, at Γ, is forbidden or nearly so: its Kane energy 2|p|²/m is under 0.01 eV. No transition at that point up to 3.0 eV higher has a mean Kane energy of 1 eV.", "Direct absorption that is under 1 per μm, but can still matter in a thick piece, begins at the least direct gap of 3.61 eV.", "Some polarisation reaches 1 per μm at 4.10 eV, and at 4.30 eV all of them do, a spread of 0.19 eV. The first polarisation lies at 9° from a and the last perpendicular to the ab plane, 80° apart.", "Up to 11 eV, the mean ε₂, smoothed, has peaks of 0.59 at 4.4 eV and 3.0 at 10.3 eV.", "The remaining notes are on the crystal's structure and ground state.", "The magnetic order is undecided, since the lowest states are too close to rank with confidence.", "The gap depends on the order: in r²SCAN+U and on the same k-points, another state, with opposed spins and no net moment, has a gap that is 0.16 eV wider."]}, "run_times": {"this_property": ["HSE06 single point with band energies (11 atoms, 75 k-points, bands at 6 k-points, spin-polarised): 42 s on 16 vCPUs (AMD EPYC).", "r²SCAN+U single point with independent-particle optics, 2 runs (11 atoms, 360 k-points, spin-polarised): 44 s (1 k-point for the optics, 27 empty bands) and 3.2 min (40 empty bands) on 16 vCPUs (AMD EPYC).", "Together these used 75 vCPU-minutes."]}}